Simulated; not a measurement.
{"formula": "C16H12N6O6", "space_group": "P2_1/c", "property": "spin–orbit splittings at the band edges", "method": {"name": "r²SCAN with spin–orbit coupling", "program": "dft", "known_error": "In our tests on 11 semiconductors with no atom heavier than tellurium, r²SCAN's split-off energies were typically 5% under the measured ones (in Carrier and Wei, arXiv:cond-mat/0403409), while its gaps are usually too narrow, and its spin splittings have had only one test against measurement (Sakano et al., arXiv:1205.3005)."}, "notes": ["The bands, and so the gap, were made self-consistent with spin–orbit coupling, with no atom moved.", "The crystal has an inversion, which with time reversal keeps every level twofold, so no band's spins are split.", "Coordinates of k are in the reciprocal axes of the conventional cell."], "caution": "The crystal's structure or ground state is in some doubt; see the notes after the results.", "structure": {"cell": {"a": 6.997, "b": 8.191, "c": 14.012, "beta": 108.85}, "sites": [["C", "4e", 0.0064, 0.0317, 0.3505], ["C", "4e", 0.0854, 0.5846, 0.4151], ["C", "4e", 0.0847, 0.1214, 0.4384], ["C", "4e", 0.1383, 0.5687, 0.8231], ["C", "4e", 0.2903, 0.5439, 0.4575], ["C", "4e", 0.3705, 0.0767, 0.9071], ["C", "4e", 0.3942, 0.009, 0.468], ["C", "4e", 0.4063, 0.6223, 0.5476], ["H", "4e", -0.0101, 0.2058, 0.4622], ["H", "4e", 0.0934, 0.6421, 0.7553], ["H", "4e", 0.1507, 0.5386, 0.1956], ["H", "4e", 0.3563, 0.192, 0.1754], ["H", "4e", 0.428, 0.6589, 0.8553], ["H", "4e", 0.4755, 0.7615, 0.7242], ["O", "4e", 0.2695, 0.1493, 0.8304], ["O", "4e", 0.3403, 0.7295, 0.5916], ["O", "4e", 0.4987, 0.712, 0.2955], ["N", "4e", 0.0832, 0.1208, 0.1209], ["N", "4e", 0.277, 0.1083, 0.4976], ["N", "4e", 0.3314, 0.5778, 0.8817]], "relaxed_in": "r²SCAN+rVV10", "starting_structure": "a measured one from the Crystallography Open Database"}, "values": {"r²SCAN_gap_without_the_coupling_eV": 1.55, "r²SCAN_gap_with_the_coupling_eV": 1.55, "valence_top_at": "Γ", "conduction_bottom_at": "zone-boundary point k = (0, 0.5, 0.5)", "valence_spin_splitting_meV": 0, "valence_spin_splitting_coefficient_α_eV_Å": 0, "conduction_spin_splitting_meV": 0, "conduction_spin_splitting_coefficient_α_eV_Å": 0}, "ground_state": {"method": "r²SCAN+rVV10", "program": "dft", "energy_above_hull_meV_per_atom": 270, "magnetic_order": "none"}, "notes_on_the_results": {"notes": ["Without the coupling, neither edge is a threefold level that lies clear of the other bands, so no split-off energy is given.", "The remaining notes are on the crystal's structure and ground state.", "Its volume ends 7% smaller than in the measured structure from which it began. The calculation leaves out thermal and zero-point expansion.", "In our tests on crystals of molecules, so narrow a gap in r²SCAN+rVV10 was typically 25 to 40% narrower than HSE06's, which may itself be too narrow."]}, "run_times": {"this_property": ["r²SCAN single point, 2 runs (80 atoms): 5 s (18 k-points) and 9 s (60 k-points) on 16 vCPUs (AMD EPYC).", "r²SCAN single point with band energies, 3 runs (80 atoms, 18 k-points): from 7 s (bands at 8 k-points) to 17 s (bands at 60 k-points) on 16 vCPUs (AMD EPYC), summing to 36 s.", "r²SCAN+SOC single point with band energies (80 atoms, 18 k-points, with a search for the band edges over many further k-points): 22 s on 16 vCPUs (AMD EPYC).", "Together these used 19 vCPU-minutes."]}}